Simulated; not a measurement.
{"formula": "BaAlTaO5", "space_group": "C2/c", "property": "effective masses", "method": {"name": "r²SCAN without spin–orbit coupling or phonons, as the bare bands' conductivity masses, averaged over each edge's carriers at 300 K", "program": "The DFT code and BoltzTraP2 26.3.1", "known_error": "In our tests against HSE06 with spin–orbit coupling, r²SCAN's mean masses were 8% off for the electrons of 12 semiconductors and 13% off for the holes of nine, which were mostly too light."}, "notes": ["A carrier's mass is the harmonic mean over directions.", "The distance to the next band is the least at one k-point, among the states within 0.1 eV of the edge.", "Spin–orbit coupling on its heavy atoms can change the masses markedly.", "Coordinates of k are in the reciprocal axes of the conventional cell.", "The remaining notes are on the crystal's structure and ground state.", "In a wide-gap oxide of Ti, V, Nb, Ta, Mo or W, the gap in r²SCAN is typically 0 to 15% below the measured edge of absorption, by our tests."], "caution": "Some of these results are doubtful; see the notes after them.", "values": {"electron_mass_mₑ": 1.8, "electron_masses_by_direction_mₑ": {"at 2° from c": 0.65, "at 2° from the normal to the bc plane": 13, "along b": 15}, "electron_density_of_states_mass_mₑ": 6.3, "effective_density_of_conduction_states_at_300_K_per_cm3": 4e+20, "conduction_bottom_at": "zone-boundary point k = (0.5, 0.5, 0)", "distance_to_the_next_conduction_band_eV": 0.04, "hole_mass_mₑ": 2.3, "hole_masses_by_direction_mₑ": {"at 7° from the normal to the bc plane": 1.1, "along b": 4.4, "at 7° from c": 4.7}, "hole_density_of_states_mass_mₑ": 4.4, "effective_density_of_valence_states_at_300_K_per_cm3": 2.3e+20, "valence_top_at": "near k = (0.48, 0.04, −0.12)", "distance_to_the_next_valence_band_eV": 0.07}, "structure": {"cell": {"a": 7.047, "b": 9.353, "c": 7.521, "beta": 114.51}, "sites": [["Ba", "4e", 0, 0.3323, 0.25], ["Al", "4e", 0, 0.6897, 0.25], ["Ta", "4a", 0, 0, 0], ["O", "4e", 0, 0.056, 0.25], ["O", "8f", 0.0854, 0.1986, 0.6051], ["O", "8f", 0.2043, 0.4282, 0.8985]], "relaxed_in": "r²SCAN", "starting_structure": "a calculated one from the Alexandria database"}, "ground_state": {"method": "r²SCAN", "program": "dft", "energy_above_hull_meV_per_atom": 39, "magnetic_order": "none"}, "notes_on_the_results": {"notes": ["HSE06 puts the conduction bottom at Γ, so the electrons' masses may differ from these."]}, "run_times": {"this_property": ["r²SCAN single point with band energies, 5 runs (16 atoms, 45 k-points): from 8 s (bands at 88 k-points) to 21 s (bands at 320 k-points) on 16 vCPUs (AMD EPYC), summing to 80 s.", "r²SCAN single point with band energies (16 atoms, 45 k-points, bands at 1 k-point): 9 s on 4 vCPUs (AMD EPYC).", "BoltzTraP2, band interpolation and Boltzmann transport (16 atoms, 8 bands, 609 irreducible k-points): 11 s on 4 vCPUs (AMD EPYC).", "Together these used 23 vCPU-minutes."]}}